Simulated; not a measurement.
{"material": "amorphous Hf₂P₂O₉ on 4H-SiC", "family": "amorphous insulators on GaN and silicon carbide", "design": {"channel": "4H-SiC", "host": "P", "guest": "Hf", "share": 0.5, "nitrogen": 0}, "what": "one periodic stack of amorphous Hf₂P₂O₉ and 4H-SiC(0001), with two interfaces", "formula": "Hf16C120H24O84P16Si120", "method": "Quenched from the melt with the learned potential PET-MAD, and partly relaxed in r²SCAN with the channel's inner planes held. The barriers use this stack's line-up, HSE06 edges for the channel, and dielectric-dependent PBE0 edges for the vibrating glass. The channel is two mirrored halves, whose backs are capped with hydrogen and face each other across a gap.", "check_against_measurements": {"summary": "Barriers for holes were compared with 18 photoemission values from three groups, mostly of simple oxides on GaN. A change of insulator within one group's values was 0.63 eV off, against 1.03 eV for predicting no change, but among the metal oxides alone it was hardly better than predicting no change. Barriers for electrons failed the same check (1.6 eV off, no better than no change), and oxynitrides, the interface's own dipole and the other properties are unchecked.", "properties": {"barrier for holes": {"bar": "missed, with an error in a change of 0.63 eV, where 0.5 was allowed and predicting no change gives 1.03", "least_change_taken_as_resolved": "0.65 eV"}}, "failed": {"barrier for electrons": "an error in a change of 1.63 eV, against a bar of 0.50 and 1.60 for predicting no change"}}, "known_limit": "Against 12 measured cases on GaN and SiC, ten of this method's conduction edges were within about 0.8 eV, as often high as low. MgO's was about 3 eV too low, and that of an oxide of Al and Ti 1.5 eV too high. So a change in the barrier for electrons between insulators was no better than predicting none.", "caveats": ["By our own rule, a cell is partly crystallised if its cations' strongest Bragg peak is over half a perfect crystal's. Glassy ones have 0.15 to 0.4 of it, and some lie between.", "The hybrid's gaps of these glasses can miss those of real films by about 2 eV either way. Silica's is 9.9 eV against a measured 8.9 (Afanas'ev and Stesmans, 2000), and MgO's barriers on GaN are 2.3 eV for holes and 0.1 for electrons, against a measured 1.2 and 2.8 (Supardan and colleagues, 2019)."], "against_photoemission": "This very pair wasn't compared. In the check's Al₂Hf₂O₇ on 4H-SiC, the insulator's conduction edge over the channel's valence edge is 0.24 eV below one group's measured value, and the barrier for holes is 1.01 eV above one group's measured value. In the check's HfO₂ on 4H-SiC, the insulator's conduction edge over the channel's valence edge is 0.23 eV above one group's measured value, and the barrier for holes is 0.57 eV above one group's measured value. This design may miss by another amount.", "quench_ps": 13.8, "partly_crystallised": false, "strongest_bragg_peak_of_the_cations": 0.284, "barriers_ev": {"electrons": 2.151, "holes": 3.03}, "r2scan_gap_at_one_k_point_ev": 2.152, "largest_force_left_ev_angstrom": 0.1, "structure_from_learned_potential": {"lattice_angstrom": [[9.228, 5.328, 0.0], [-9.228, 5.328, 0.0], [0.0, 0.0, 46.528]], "sites_fractional": [["Si", 0.9996, 0.5021, 0.5896], ["Si", 0.1634, 0.835, 0.5872], ["Si", 0.9991, 0.9993, 0.5885], ["Si", 0.1628, 0.3406, 0.5906], ["Si", 0.3357, 0.6686, 0.5879], ["Si", 0.3316, 0.1677, 0.5874], ["Si", 0.4982, 0.5068, 0.5884], ["Si", 0.6646, 0.8346, 0.5883], ["Si", 0.4993, 0.0025, 0.5861], ["Si", 0.66, 0.329, 0.5894], ["Si", 0.8352, 0.6712, 0.5879], ["Si", 0.838, 0.1779, 0.5915], ["C", 0.168, 0.6698, 0.576], ["C", 0.3307, 0.0008, 0.5742], ["C", 0.1648, 0.1697, 0.577], ["C", 0.3319, 0.5014, 0.5748], ["C", 0.5002, 0.8364, 0.5745], ["C", 0.4983, 0.3374, 0.576], ["C", 0.6679, 0.6695, 0.5751], ["C", 0.8331, 0.004, 0.5775], ["C", 0.6675, 0.1691, 0.5752], ["C", 0.8286, 0.4992, 0.577], ["C", 0.999, 0.835, 0.5735], ["C", 0.9994, 0.3376, 0.5746], ["Si", 0.167, 0.6667, 0.535], ["Si", 0.3324, 0.9998, 0.534], ["Si", 0.1661, 0.1674, 0.5353], ["Si", 0.3324, 0.4997, 0.5347], ["Si", 0.5001, 0.8338, 0.5343], ["Si", 0.5, 0.3345, 0.5349], ["Si", 0.667, 0.6671, 0.5346], ["Si", 0.8334, 0.0012, 0.5356], ["Si", 0.6679, 0.1678, 0.5348], ["Si", 0.832, 0.499, 0.5354], ["Si", 0.9997, 0.8336, 0.5339], ["Si", 0.9999, 0.334, 0.535], ["C", 0.1667, 0.5, 0.5215], ["C", 0.3333, 0.8333, 0.5215], ["C", 0.1667, 1.0, 0.5215], ["C", 0.3333, 0.3333, 0.5215], ["C", 0.5, 0.6667, 0.5215], ["C", 0.5, 0.1667, 0.5215], ["C", 0.6667, 0.5, 0.5215], ["C", 0.8333, 0.8333, 0.5215], ["C", 0.6667, 1.0, 0.5215], ["C", 0.8333, 0.3333, 0.5215], ["C", 0.0, 0.6667, 0.5215], ["C", 0.0, 0.1667, 0.5215], ["Si", 0.1667, 0.5, 0.4807], ["Si", 0.3333, 0.8333, 0.4807], ["Si", 0.1667, 1.0, 0.4807], ["Si", 0.3333, 0.3333, 0.4807], ["Si", 0.5, 0.6667, 0.4807], ["Si", 0.5, 0.1667, 0.4807], ["Si", 0.6667, 0.5, 0.4807], ["Si", 0.8333, 0.8333, 0.4807], ["Si", 0.6667, 1.0, 0.4807], ["Si", 0.8333, 0.3333, 0.4807], ["Si", 0.0, 0.6667, 0.4807], ["Si", 0.0, 0.1667, 0.4807], ["C", 0.1667, 0.6667, 0.4672], ["C", 0.3333, 0.0, 0.4672], ["C", 0.1667, 0.1667, 0.4672], ["C", 0.3333, 0.5, 0.4672], ["C", 0.5, 0.8333, 0.4672], ["C", 0.5, 0.3333, 0.4672], ["C", 0.6667, 0.6667, 0.4672], ["C", 0.8333, 0.0, 0.4672], ["C", 0.6667, 0.1667, 0.4672], ["C", 0.8333, 0.5, 0.4672], ["C", 0.0, 0.8333, 0.4672], ["C", 0.0, 0.3333, 0.4672], ["Si", 0.1667, 0.6667, 0.4266], ["Si", 0.3333, 0.0, 0.4266], ["Si", 0.1667, 0.1667, 0.4266], ["Si", 0.3333, 0.5, 0.4266], ["Si", 0.5, 0.8333, 0.4266], ["Si", 0.5, 0.3333, 0.4266], ["Si", 0.6667, 0.6667, 0.4266], ["Si", 0.8333, 0.0, 0.4266], ["Si", 0.6667, 0.1667, 0.4266], ["Si", 0.8333, 0.5, 0.4266], ["Si", 0.0, 0.8333, 0.4266], ["Si", 0.0, 0.3333, 0.4266], ["C", 1.0, 0.5, 0.4132], ["C", 0.1667, 0.8333, 0.4132], ["C", 0.0, 0.0, 0.4132], ["C", 0.1667, 0.3333, 0.4132], ["C", 0.3333, 0.6667, 0.4132], ["C", 0.3333, 0.1667, 0.4132], ["C", 0.5, 0.5, 0.4132], ["C", 0.6667, 0.8333, 0.4132], ["C", 0.5, 1.0, 0.4132], ["C", 0.6667, 0.3333, 0.4132], ["C", 0.8333, 0.6667, 0.4132], ["C", 0.8333, 0.1667, 0.4132], ["Si", 1.0, 0.5, 0.3725], ["Si", 0.1667, 0.8333, 0.3725], ["Si", 0.0, 0.0, 0.3725], ["Si", 0.1667, 0.3333, 0.3725], ["Si", 0.3333, 0.6667, 0.3725], ["Si", 0.3333, 0.1667, 0.3725], ["Si", 0.5, 0.5, 0.3725], ["Si", 0.6667, 0.8333, 0.3725], ["Si", 0.5, 1.0, 0.3725], ["Si", 0.6667, 0.3333, 0.3725], ["Si", 0.8333, 0.6667, 0.3725], ["Si", 0.8333, 0.1667, 0.3725], ["C", 0.1667, 0.6667, 0.359], ["C", 0.3333, 0.0, 0.359], ["C", 0.1667, 0.1667, 0.359], ["C", 0.3333, 0.5, 0.359], ["C", 0.5, 0.8333, 0.359], ["C", 0.5, 0.3333, 0.359], ["C", 0.6667, 0.6667, 0.359], ["C", 0.8333, 0.0, 0.359], ["C", 0.6667, 0.1667, 0.359], ["C", 0.8333, 0.5, 0.359], ["C", 0.0, 0.8333, 0.359], ["C", 0.0, 0.3333, 0.359], ["H", 0.1667, 0.6667, 0.336], ["H", 0.3333, 0.0, 0.336], ["H", 0.1667, 0.1667, 0.336], ["H", 0.3333, 0.5, 0.336], ["H", 0.5, 0.8333, 0.336], ["H", 0.5, 0.3333, 0.336], ["H", 0.6667, 0.6667, 0.336], ["H", 0.8333, 0.0, 0.336], ["H", 0.6667, 0.1667, 0.336], ["H", 0.8333, 0.5, 0.336], ["H", 0.0, 0.8333, 0.336], ["H", 0.0, 0.3333, 0.336], ["Si", 0.9963, 0.5021, 0.999], ["Si", 0.1646, 0.8321, 0.9978], ["Si", 0.999, 0.0091, 0.9992], ["Si", 0.167, 0.336, 1.0], ["Si", 0.3328, 0.67, 0.9989], ["Si", 0.3241, 0.1635, 0.0004], ["Si", 0.5027, 0.5035, 0.0006], ["Si", 0.6681, 0.8409, 0.9987], ["Si", 0.4952, 0.9983, 0.998], ["Si", 0.659, 0.3342, 0.0004], ["Si", 0.8325, 0.6724, 0.0009], ["Si", 0.8318, 0.1717, 0.0006], ["C", 0.1639, 0.6672, 0.0129], ["C", 0.3298, 0.9986, 0.0125], ["C", 0.1637, 0.1697, 0.0145], ["C", 0.335, 0.5035, 0.0125], ["C", 0.5, 0.836, 0.0129], ["C", 0.4942, 0.3331, 0.0137], ["C", 0.6658, 0.6718, 0.0132], ["C", 0.8323, 0.0044, 0.0139], ["C", 0.6616, 0.1682, 0.0123], ["C", 0.8285, 0.5006, 0.0132], ["C", 0.0016, 0.8395, 0.0123], ["C", 0.0002, 0.3379, 0.0129], ["Si", 0.1662, 0.667, 0.0535], ["Si", 0.3323, 0.9989, 0.0535], ["Si", 0.1658, 0.1668, 0.0543], ["Si", 0.3338, 0.5008, 0.0537], ["Si", 0.5001, 0.834, 0.0535], ["Si", 0.4989, 0.3332, 0.0543], ["Si", 0.6663, 0.668, 0.054], ["Si", 0.8332, 0.0006, 0.054], ["Si", 0.6653, 0.1665, 0.0536], ["Si", 0.8326, 0.4998, 0.054], ["Si", 0.0011, 0.835, 0.0535], ["Si", 0.0003, 0.3343, 0.0538], ["C", 0.1667, 0.5, 0.0675], ["C", 0.3333, 0.8333, 0.0675], ["C", 0.1667, 1.0, 0.0675], ["C", 0.3333, 0.3333, 0.0675], ["C", 0.5, 0.6667, 0.0675], ["C", 0.5, 0.1667, 0.0675], ["C", 0.6667, 0.5, 0.0675], ["C", 0.8333, 0.8333, 0.0675], ["C", 0.6667, 1.0, 0.0675], ["C", 0.8333, 0.3333, 0.0675], ["C", 0.0, 0.6667, 0.0675], ["C", 0.0, 0.1667, 0.0675], ["Si", 0.1667, 0.5, 0.1082], ["Si", 0.3333, 0.8333, 0.1082], ["Si", 0.1667, 1.0, 0.1082], ["Si", 0.3333, 0.3333, 0.1082], ["Si", 0.5, 0.6667, 0.1082], ["Si", 0.5, 0.1667, 0.1082], ["Si", 0.6667, 0.5, 0.1082], ["Si", 0.8333, 0.8333, 0.1082], ["Si", 0.6667, 1.0, 0.1082], ["Si", 0.8333, 0.3333, 0.1082], ["Si", 0.0, 0.6667, 0.1082], ["Si", 0.0, 0.1667, 0.1082], ["C", 0.1667, 0.6667, 0.1218], ["C", 0.3333, 0.0, 0.1218], ["C", 0.1667, 0.1667, 0.1218], ["C", 0.3333, 0.5, 0.1218], ["C", 0.5, 0.8333, 0.1218], ["C", 0.5, 0.3333, 0.1218], ["C", 0.6667, 0.6667, 0.1218], ["C", 0.8333, 0.0, 0.1218], ["C", 0.6667, 0.1667, 0.1218], ["C", 0.8333, 0.5, 0.1218], ["C", 0.0, 0.8333, 0.1218], ["C", 0.0, 0.3333, 0.1218], ["Si", 0.1667, 0.6667, 0.1624], ["Si", 0.3333, 0.0, 0.1624], ["Si", 0.1667, 0.1667, 0.1624], ["Si", 0.3333, 0.5, 0.1624], ["Si", 0.5, 0.8333, 0.1624], ["Si", 0.5, 0.3333, 0.1624], ["Si", 0.6667, 0.6667, 0.1624], ["Si", 0.8333, 0.0, 0.1624], ["Si", 0.6667, 0.1667, 0.1624], ["Si", 0.8333, 0.5, 0.1624], ["Si", 0.0, 0.8333, 0.1624], ["Si", 0.0, 0.3333, 0.1624], ["C", 1.0, 0.5, 0.1758], ["C", 0.1667, 0.8333, 0.1758], ["C", 0.0, 0.0, 0.1758], ["C", 0.1667, 0.3333, 0.1758], ["C", 0.3333, 0.6667, 0.1758], ["C", 0.3333, 0.1667, 0.1758], ["C", 0.5, 0.5, 0.1758], ["C", 0.6667, 0.8333, 0.1758], ["C", 0.5, 1.0, 0.1758], ["C", 0.6667, 0.3333, 0.1758], ["C", 0.8333, 0.6667, 0.1758], ["C", 0.8333, 0.1667, 0.1758], ["Si", 1.0, 0.5, 0.2165], ["Si", 0.1667, 0.8333, 0.2165], ["Si", 0.0, 0.0, 0.2165], ["Si", 0.1667, 0.3333, 0.2165], ["Si", 0.3333, 0.6667, 0.2165], ["Si", 0.3333, 0.1667, 0.2165], ["Si", 0.5, 0.5, 0.2165], ["Si", 0.6667, 0.8333, 0.2165], ["Si", 0.5, 1.0, 0.2165], ["Si", 0.6667, 0.3333, 0.2165], ["Si", 0.8333, 0.6667, 0.2165], ["Si", 0.8333, 0.1667, 0.2165], ["C", 0.1667, 0.6667, 0.23], ["C", 0.3333, 0.0, 0.23], ["C", 0.1667, 0.1667, 0.23], ["C", 0.3333, 0.5, 0.23], ["C", 0.5, 0.8333, 0.23], ["C", 0.5, 0.3333, 0.23], ["C", 0.6667, 0.6667, 0.23], ["C", 0.8333, 0.0, 0.23], ["C", 0.6667, 0.1667, 0.23], ["C", 0.8333, 0.5, 0.23], ["C", 0.0, 0.8333, 0.23], ["C", 0.0, 0.3333, 0.23], ["H", 0.1667, 0.6667, 0.253], ["H", 0.3333, 0.0, 0.253], ["H", 0.1667, 0.1667, 0.253], ["H", 0.3333, 0.5, 0.253], ["H", 0.5, 0.8333, 0.253], ["H", 0.5, 0.3333, 0.253], ["H", 0.6667, 0.6667, 0.253], ["H", 0.8333, 0.0, 0.253], ["H", 0.6667, 0.1667, 0.253], ["H", 0.8333, 0.5, 0.253], ["H", 0.0, 0.8333, 0.253], ["H", 0.0, 0.3333, 0.253], ["O", 0.4518, 0.1105, 0.6664], ["O", 0.2324, 0.0682, 0.8414], ["O", 0.7728, 0.8258, 0.8254], ["O", 0.3665, 0.6753, 0.6228], ["O", 0.6973, 0.4963, 0.9227], ["O", 0.5285, 0.5029, 0.9642], ["P", 0.4806, 0.1457, 0.6358], ["Hf", 0.6837, 0.4055, 0.881], ["O", 0.0425, 0.2045, 0.7333], ["P", 0.2197, 0.6747, 0.6978], ["O", 0.0046, 0.8296, 0.6684], ["O", 0.8375, 0.678, 0.9662], ["Hf", 0.3497, 0.8283, 0.9353], ["O", 0.3472, 0.8186, 0.6869], ["O", 0.3337, 0.6786, 0.9644], ["O", 0.0349, 0.2388, 0.6788], ["O", 0.4987, 0.797, 0.8393], ["Hf", 0.4712, 0.0192, 0.7064], ["O", 0.7195, 0.6145, 0.864], ["P", 0.5709, 0.4115, 0.9446], ["O", 0.0013, 0.9712, 0.6241], ["O", 0.0445, 0.8949, 0.8074], ["O", 0.4103, 0.9715, 0.8341], ["Hf", 0.2126, 0.222, 0.9369], ["O", 0.3722, 0.6735, 0.9089], ["P", 0.9481, 0.3526, 0.7976], ["O", 0.4789, 0.9834, 0.9631], ["O", 0.2668, 0.6413, 0.7276], ["O", 0.638, 0.8088, 0.6232], ["O", 0.9827, 0.5111, 0.964], ["Hf", 0.8487, 0.7915, 0.7765], ["O", 0.23, 0.39, 0.9086], ["O", 0.9877, 0.8519, 0.7464], ["O", 0.1707, 0.5512, 0.6767], ["O", 0.3302, 0.4635, 0.7645], ["O", 0.4939, 0.5398, 0.8103], ["O", 0.0438, 0.1189, 0.8193], ["O", 0.5017, 0.6822, 0.6689], ["O", 0.8562, 0.3874, 0.6809], ["O", 0.6164, 0.2379, 0.7059], ["P", 0.0709, 0.6137, 0.8846], ["Hf", 0.81, 0.088, 0.7421], ["O", 0.1388, 0.8379, 0.6228], ["O", 0.3857, 0.5313, 0.8679], ["O", 0.6229, 0.0065, 0.8053], ["O", 0.7878, 0.4307, 0.8422], ["O", 0.211, 0.0613, 0.8988], ["Hf", 0.0101, 0.3744, 0.6529], ["O", 0.5854, 0.5305, 0.7031], ["O", 0.0072, 0.0771, 0.9131], ["O", 0.4419, 0.3201, 0.9254], ["O", 0.5013, 0.5372, 0.6236], ["O", 0.7781, 0.4836, 0.7247], ["Hf", 0.8238, 0.0337, 0.9401], ["P", 0.7346, 0.1075, 0.8888], ["O", 0.8288, 0.1773, 0.9657], ["O", 0.1205, 0.078, 0.6969], ["P", 0.1492, 0.0626, 0.8149], ["P", 0.4763, 0.8942, 0.818], ["O", 0.1772, 0.3349, 0.965], ["Hf", 0.5629, 0.652, 0.8438], ["O", 0.6184, 0.2882, 0.625], ["O", 0.3499, 0.1554, 0.6227], ["O", 0.8637, 0.7008, 0.6234], ["O", 0.7683, 0.0632, 0.8592], ["O", 0.8444, 0.2908, 0.7306], ["O", 0.2562, 0.155, 0.7909], ["Hf", 0.3888, 0.077, 0.8702], ["O", 0.4896, 0.0169, 0.6214], ["O", 0.2993, 0.99, 0.7256], ["O", 0.9166, 0.5164, 0.8966], ["O", 0.527, 0.3712, 0.7481], ["O", 0.6416, 0.1829, 0.8819], ["O", 0.0021, 0.512, 0.6237], ["O", 0.3026, 0.1552, 0.9659], ["O", 0.699, 0.6317, 0.7529], ["O", 0.8331, 0.4021, 0.7903], ["O", 0.9376, 0.3013, 0.8279], ["Hf", 0.9626, 0.6513, 0.9397], ["O", 0.6032, 0.9941, 0.7315], ["O", 0.4906, 0.295, 0.8675], ["O", 0.687, 0.8621, 0.9638], ["O", 0.8935, 0.2109, 0.781], ["O", 0.1596, 0.8129, 0.9614], ["P", 0.0446, 0.9686, 0.8989], ["O", 0.0596, 0.6985, 0.859], ["P", 0.6379, 0.5051, 0.7301], ["P", 0.2933, 0.5324, 0.8931], ["O", 0.1547, 0.5342, 0.8759], ["O", 0.9761, 0.8245, 0.9144], ["O", 0.6322, 0.335, 0.9641], ["O", 0.3874, 0.9541, 0.9006], ["O", 0.0928, 0.6985, 0.7055], ["P", 0.0017, 0.8342, 0.6369], ["O", 0.9788, 0.9349, 0.8685], ["O", 0.9997, 0.0347, 0.9642], ["O", 0.8516, 0.2065, 0.6253], ["O", 0.8641, 0.2087, 0.9067], ["O", 0.5947, 0.3618, 0.8044], ["P", 0.7513, 0.4499, 0.8118], ["O", 0.1457, 0.7067, 0.911], ["O", 0.8095, 0.9516, 0.7748], ["O", 0.3797, 0.7924, 0.7932], ["O", 0.6593, 0.9684, 0.9076], ["O", 0.8573, 0.0148, 0.7053], ["Hf", 0.9082, 0.7591, 0.8446], ["P", 0.7757, 0.3475, 0.7094], ["Hf", 0.8296, 0.0592, 0.8184], ["O", 0.8243, 0.6171, 0.8066], ["Hf", 0.2802, 0.6086, 0.7681], ["O", 0.1544, 0.3561, 0.6245], ["P", 0.0203, 0.1383, 0.7033], ["Hf", 0.4212, 0.3652, 0.7835], ["O", 0.0885, 0.4818, 0.787], ["P", 0.5003, 0.6739, 0.6381], ["Hf", 0.1007, 0.8906, 0.7118]]}, "structure_after_r2scan": {"lattice_angstrom": [[9.228, 5.328, 0.0], [-9.228, 5.328, 0.0], [0.0, 0.0, 46.528]], "sites_fractional": [["Si", 0.0009, 0.499, 0.5905], ["Si", 0.1642, 0.8327, 0.5875], ["Si", 0.9997, 0.9972, 0.5887], ["Si", 0.1652, 0.3369, 0.5902], ["Si", 0.3367, 0.666, 0.5885], ["Si", 0.3326, 0.1653, 0.5879], ["Si", 0.4993, 0.5036, 0.5882], ["Si", 0.6653, 0.8321, 0.5886], ["Si", 0.4999, 1.0, 0.5864], ["Si", 0.661, 0.3266, 0.5899], ["Si", 0.8354, 0.6688, 0.5882], ["Si", 0.839, 0.1739, 0.5917], ["C", 0.1686, 0.6674, 0.5766], ["C", 0.3314, 0.9987, 0.5744], ["C", 0.1659, 0.1667, 0.577], ["C", 0.3329, 0.4995, 0.5748], ["C", 0.5007, 0.8343, 0.5749], ["C", 0.4992, 0.3348, 0.5762], ["C", 0.6687, 0.6675, 0.5751], ["C", 0.8336, 0.0012, 0.5776], ["C", 0.6686, 0.1669, 0.5756], ["C", 0.8299, 0.4972, 0.5776], ["C", 0.9996, 0.833, 0.5738], ["C", 0.0005, 0.335, 0.575], ["Si", 0.1672, 0.6663, 0.5352], ["Si", 0.3324, 0.9993, 0.5342], ["Si", 0.1663, 0.1668, 0.5353], ["Si", 0.3325, 0.4995, 0.5348], ["Si", 0.5001, 0.8335, 0.5345], ["Si", 0.5, 0.334, 0.535], ["Si", 0.6673, 0.6668, 0.5347], ["Si", 0.8333, 0.0006, 0.5357], ["Si", 0.6682, 0.1674, 0.535], ["Si", 0.8321, 0.4985, 0.5356], ["Si", 0.9997, 0.8333, 0.5341], ["Si", 1.0, 0.3336, 0.5352], ["C", 0.1667, 0.5, 0.5215], ["C", 0.3333, 0.8333, 0.5215], ["C", 0.1667, 1.0, 0.5215], ["C", 0.3333, 0.3333, 0.5215], ["C", 0.5, 0.6667, 0.5215], ["C", 0.5, 0.1667, 0.5215], ["C", 0.6667, 0.5, 0.5215], ["C", 0.8333, 0.8333, 0.5215], ["C", 0.6667, 1.0, 0.5215], ["C", 0.8333, 0.3333, 0.5215], ["C", 0.0, 0.6667, 0.5215], ["C", 0.0, 0.1667, 0.5215], ["Si", 0.1667, 0.5, 0.4807], ["Si", 0.3333, 0.8333, 0.4807], ["Si", 0.1667, 1.0, 0.4807], ["Si", 0.3333, 0.3333, 0.4807], ["Si", 0.5, 0.6667, 0.4807], ["Si", 0.5, 0.1667, 0.4807], ["Si", 0.6667, 0.5, 0.4807], ["Si", 0.8333, 0.8333, 0.4807], ["Si", 0.6667, 1.0, 0.4807], ["Si", 0.8333, 0.3333, 0.4807], ["Si", 0.0, 0.6667, 0.4807], ["Si", 0.0, 0.1667, 0.4807], ["C", 0.1667, 0.6667, 0.4672], ["C", 0.3333, 0.0, 0.4672], ["C", 0.1667, 0.1667, 0.4672], ["C", 0.3333, 0.5, 0.4672], ["C", 0.5, 0.8333, 0.4672], ["C", 0.5, 0.3333, 0.4672], ["C", 0.6667, 0.6667, 0.4672], ["C", 0.8333, 0.0, 0.4672], ["C", 0.6667, 0.1667, 0.4672], ["C", 0.8333, 0.5, 0.4672], ["C", 0.0, 0.8333, 0.4672], ["C", 0.0, 0.3333, 0.4672], ["Si", 0.1667, 0.6667, 0.4266], ["Si", 0.3333, 0.0, 0.4266], ["Si", 0.1667, 0.1667, 0.4266], ["Si", 0.3333, 0.5, 0.4266], ["Si", 0.5, 0.8333, 0.4266], ["Si", 0.5, 0.3333, 0.4266], ["Si", 0.6667, 0.6667, 0.4266], ["Si", 0.8333, 0.0, 0.4266], ["Si", 0.6667, 0.1667, 0.4266], ["Si", 0.8333, 0.5, 0.4266], ["Si", 0.0, 0.8333, 0.4266], ["Si", 0.0, 0.3333, 0.4266], ["C", 1.0, 0.5, 0.4132], ["C", 0.1667, 0.8333, 0.4132], ["C", 0.0, 0.0, 0.4132], ["C", 0.1667, 0.3333, 0.4132], ["C", 0.3333, 0.6667, 0.4132], ["C", 0.3333, 0.1667, 0.4132], ["C", 0.5, 0.5, 0.4132], ["C", 0.6667, 0.8333, 0.4132], ["C", 0.5, 1.0, 0.4132], ["C", 0.6667, 0.3333, 0.4132], ["C", 0.8333, 0.6667, 0.4132], ["C", 0.8333, 0.1667, 0.4132], ["Si", 1.0, 0.5, 0.3725], ["Si", 0.1667, 0.8333, 0.3725], ["Si", 0.0, 0.0, 0.3725], ["Si", 0.1667, 0.3333, 0.3725], ["Si", 0.3333, 0.6667, 0.3725], ["Si", 0.3333, 0.1667, 0.3725], ["Si", 0.5, 0.5, 0.3725], ["Si", 0.6667, 0.8333, 0.3725], ["Si", 0.5, 1.0, 0.3725], ["Si", 0.6667, 0.3333, 0.3725], ["Si", 0.8333, 0.6667, 0.3725], ["Si", 0.8333, 0.1667, 0.3725], ["C", 0.1667, 0.6667, 0.359], ["C", 0.3333, 0.0, 0.359], ["C", 0.1667, 0.1667, 0.359], ["C", 0.3333, 0.5, 0.359], ["C", 0.5, 0.8333, 0.359], ["C", 0.5, 0.3333, 0.359], ["C", 0.6667, 0.6667, 0.359], ["C", 0.8333, 0.0, 0.359], ["C", 0.6667, 0.1667, 0.359], ["C", 0.8333, 0.5, 0.359], ["C", 0.0, 0.8333, 0.359], ["C", 0.0, 0.3333, 0.359], ["H", 0.1667, 0.6667, 0.336], ["H", 0.3333, 0.0, 0.336], ["H", 0.1667, 0.1667, 0.336], ["H", 0.3333, 0.5, 0.336], ["H", 0.5, 0.8333, 0.336], ["H", 0.5, 0.3333, 0.336], ["H", 0.6667, 0.6667, 0.336], ["H", 0.8333, 0.0, 0.336], ["H", 0.6667, 0.1667, 0.336], ["H", 0.8333, 0.5, 0.336], ["H", 0.0, 0.8333, 0.336], ["H", 0.0, 0.3333, 0.336], ["Si", 0.9976, 0.4985, 0.9998], ["Si", 0.1657, 0.8286, 0.9984], ["Si", 1.0, 0.0046, 0.0001], ["Si", 0.1688, 0.3322, 0.0001], ["Si", 0.3338, 0.666, 0.9999], ["Si", 0.3261, 0.1603, 0.001], ["Si", 0.5051, 0.5002, 0.0005], ["Si", 0.669, 0.8372, 0.9993], ["Si", 0.4963, 0.9951, 0.9988], ["Si", 0.6608, 0.3308, 0.0011], ["Si", 0.8342, 0.6689, 0.0011], ["Si", 0.8329, 0.1676, 0.0007], ["C", 0.165, 0.6641, 0.0134], ["C", 0.331, 0.9957, 0.0129], ["C", 0.1652, 0.1665, 0.0148], ["C", 0.3367, 0.4999, 0.0126], ["C", 0.5009, 0.8329, 0.0134], ["C", 0.4958, 0.3304, 0.0139], ["C", 0.6673, 0.6687, 0.0132], ["C", 0.8332, 0.0014, 0.0142], ["C", 0.6634, 0.1652, 0.0126], ["C", 0.8298, 0.4978, 0.0135], ["C", 0.0025, 0.836, 0.0126], ["C", 0.0013, 0.3342, 0.0129], ["Si", 0.1663, 0.6665, 0.0538], ["Si", 0.3324, 0.9983, 0.0537], ["Si", 0.166, 0.1664, 0.0545], ["Si", 0.3343, 0.5, 0.0537], ["Si", 0.5004, 0.8335, 0.0537], ["Si", 0.4989, 0.3328, 0.0543], ["Si", 0.6665, 0.6674, 0.054], ["Si", 0.8333, 0.0001, 0.0542], ["Si", 0.6656, 0.1659, 0.0538], ["Si", 0.8327, 0.4994, 0.0541], ["Si", 0.0012, 0.8344, 0.0537], ["Si", 0.0005, 0.3336, 0.0538], ["C", 0.1667, 0.5, 0.0675], ["C", 0.3333, 0.8333, 0.0675], ["C", 0.1667, 1.0, 0.0675], ["C", 0.3333, 0.3333, 0.0675], ["C", 0.5, 0.6667, 0.0675], ["C", 0.5, 0.1667, 0.0675], ["C", 0.6667, 0.5, 0.0675], ["C", 0.8333, 0.8333, 0.0675], ["C", 0.6667, 1.0, 0.0675], ["C", 0.8333, 0.3333, 0.0675], ["C", 0.0, 0.6667, 0.0675], ["C", 0.0, 0.1667, 0.0675], ["Si", 0.1667, 0.5, 0.1082], ["Si", 0.3333, 0.8333, 0.1082], ["Si", 0.1667, 1.0, 0.1082], ["Si", 0.3333, 0.3333, 0.1082], ["Si", 0.5, 0.6667, 0.1082], ["Si", 0.5, 0.1667, 0.1082], ["Si", 0.6667, 0.5, 0.1082], ["Si", 0.8333, 0.8333, 0.1082], ["Si", 0.6667, 1.0, 0.1082], ["Si", 0.8333, 0.3333, 0.1082], ["Si", 0.0, 0.6667, 0.1082], ["Si", 0.0, 0.1667, 0.1082], ["C", 0.1667, 0.6667, 0.1218], ["C", 0.3333, 0.0, 0.1218], ["C", 0.1667, 0.1667, 0.1218], ["C", 0.3333, 0.5, 0.1218], ["C", 0.5, 0.8333, 0.1218], ["C", 0.5, 0.3333, 0.1218], ["C", 0.6667, 0.6667, 0.1218], ["C", 0.8333, 0.0, 0.1218], ["C", 0.6667, 0.1667, 0.1218], ["C", 0.8333, 0.5, 0.1218], ["C", 0.0, 0.8333, 0.1218], ["C", 0.0, 0.3333, 0.1218], ["Si", 0.1667, 0.6667, 0.1624], ["Si", 0.3333, 0.0, 0.1624], ["Si", 0.1667, 0.1667, 0.1624], ["Si", 0.3333, 0.5, 0.1624], ["Si", 0.5, 0.8333, 0.1624], ["Si", 0.5, 0.3333, 0.1624], ["Si", 0.6667, 0.6667, 0.1624], ["Si", 0.8333, 0.0, 0.1624], ["Si", 0.6667, 0.1667, 0.1624], ["Si", 0.8333, 0.5, 0.1624], ["Si", 0.0, 0.8333, 0.1624], ["Si", 0.0, 0.3333, 0.1624], ["C", 1.0, 0.5, 0.1758], ["C", 0.1667, 0.8333, 0.1758], ["C", 0.0, 0.0, 0.1758], ["C", 0.1667, 0.3333, 0.1758], ["C", 0.3333, 0.6667, 0.1758], ["C", 0.3333, 0.1667, 0.1758], ["C", 0.5, 0.5, 0.1758], ["C", 0.6667, 0.8333, 0.1758], ["C", 0.5, 1.0, 0.1758], ["C", 0.6667, 0.3333, 0.1758], ["C", 0.8333, 0.6667, 0.1758], ["C", 0.8333, 0.1667, 0.1758], ["Si", 1.0, 0.5, 0.2165], ["Si", 0.1667, 0.8333, 0.2165], ["Si", 0.0, 0.0, 0.2165], ["Si", 0.1667, 0.3333, 0.2165], ["Si", 0.3333, 0.6667, 0.2165], ["Si", 0.3333, 0.1667, 0.2165], ["Si", 0.5, 0.5, 0.2165], ["Si", 0.6667, 0.8333, 0.2165], ["Si", 0.5, 1.0, 0.2165], ["Si", 0.6667, 0.3333, 0.2165], ["Si", 0.8333, 0.6667, 0.2165], ["Si", 0.8333, 0.1667, 0.2165], ["C", 0.1667, 0.6667, 0.23], ["C", 0.3333, 0.0, 0.23], ["C", 0.1667, 0.1667, 0.23], ["C", 0.3333, 0.5, 0.23], ["C", 0.5, 0.8333, 0.23], ["C", 0.5, 0.3333, 0.23], ["C", 0.6667, 0.6667, 0.23], ["C", 0.8333, 0.0, 0.23], ["C", 0.6667, 0.1667, 0.23], ["C", 0.8333, 0.5, 0.23], ["C", 0.0, 0.8333, 0.23], ["C", 0.0, 0.3333, 0.23], ["H", 0.1667, 0.6667, 0.253], ["H", 0.3333, 0.0, 0.253], ["H", 0.1667, 0.1667, 0.253], ["H", 0.3333, 0.5, 0.253], ["H", 0.5, 0.8333, 0.253], ["H", 0.5, 0.3333, 0.253], ["H", 0.6667, 0.6667, 0.253], ["H", 0.8333, 0.0, 0.253], ["H", 0.6667, 0.1667, 0.253], ["H", 0.8333, 0.5, 0.253], ["H", 0.0, 0.8333, 0.253], ["H", 0.0, 0.3333, 0.253], ["O", 0.4559, 0.1069, 0.6671], ["O", 0.2481, 0.0485, 0.8408], ["O", 0.7876, 0.8087, 0.8257], ["O", 0.3692, 0.6699, 0.6235], ["O", 0.7068, 0.4841, 0.9229], ["O", 0.538, 0.499, 0.9641], ["P", 0.4815, 0.142, 0.6363], ["Hf", 0.6987, 0.3892, 0.8808], ["O", 0.0594, 0.198, 0.7344], ["P", 0.2351, 0.6631, 0.6958], ["O", 0.0068, 0.83, 0.6685], ["O", 0.8427, 0.6721, 0.9662], ["Hf", 0.351, 0.8193, 0.9372], ["O", 0.3677, 0.8061, 0.6861], ["O", 0.3342, 0.6707, 0.9655], ["O", 0.047, 0.2292, 0.6799], ["O", 0.5052, 0.7635, 0.8361], ["Hf", 0.4857, 0.0059, 0.7054], ["O", 0.7435, 0.6008, 0.8646], ["P", 0.5782, 0.405, 0.9448], ["O", 0.0019, 0.969, 0.6244], ["O", 0.0644, 0.8798, 0.8063], ["O", 0.4282, 0.9488, 0.835], ["Hf", 0.2204, 0.2162, 0.9372], ["O", 0.3838, 0.6663, 0.9114], ["P", 0.9751, 0.3328, 0.7986], ["O", 0.4802, 0.9777, 0.9639], ["O", 0.2721, 0.6249, 0.7263], ["O", 0.6397, 0.8047, 0.6237], ["O", 0.9844, 0.5046, 0.9648], ["Hf", 0.8703, 0.7757, 0.7762], ["O", 0.2402, 0.3839, 0.9097], ["O", 0.0031, 0.8281, 0.7452], ["O", 0.1868, 0.5384, 0.6752], ["O", 0.3895, 0.4886, 0.7663], ["O", 0.5116, 0.4921, 0.8154], ["O", 0.0589, 0.0993, 0.8188], ["O", 0.5075, 0.6683, 0.669], ["O", 0.8763, 0.3772, 0.6825], ["O", 0.6334, 0.2229, 0.7056], ["P", 0.0831, 0.5988, 0.8855], ["Hf", 0.8218, 0.0689, 0.7424], ["O", 0.1392, 0.8347, 0.6233], ["O", 0.4136, 0.5288, 0.8717], ["O", 0.6365, 0.9824, 0.8049], ["O", 0.7874, 0.3999, 0.8408], ["O", 0.2238, 0.0503, 0.8986], ["Hf", 0.0195, 0.3613, 0.6524], ["O", 0.6331, 0.5478, 0.7032], ["O", 0.0192, 0.0665, 0.9134], ["O", 0.4479, 0.3132, 0.9262], ["O", 0.5039, 0.5313, 0.6234], ["O", 0.7945, 0.4647, 0.7267], ["Hf", 0.8308, 0.0241, 0.9409], ["P", 0.744, 0.0883, 0.8884], ["O", 0.8304, 0.1674, 0.9657], ["O", 0.1474, 0.0793, 0.6989], ["P", 0.1675, 0.0476, 0.8142], ["P", 0.4882, 0.8717, 0.8171], ["O", 0.1806, 0.326, 0.9652], ["Hf", 0.5805, 0.6299, 0.8448], ["O", 0.6197, 0.2844, 0.6257], ["O", 0.3513, 0.1527, 0.6234], ["O", 0.8641, 0.6981, 0.6239], ["O", 0.7787, 0.0432, 0.859], ["O", 0.8559, 0.2719, 0.7319], ["O", 0.2775, 0.1463, 0.791], ["Hf", 0.4046, 0.0608, 0.8702], ["O", 0.4896, 0.0129, 0.622], ["O", 0.3129, 0.9704, 0.7249], ["O", 0.9283, 0.4946, 0.8962], ["O", 0.5328, 0.3561, 0.7437], ["O", 0.6506, 0.1626, 0.8812], ["O", 0.0052, 0.5021, 0.6248], ["O", 0.3052, 0.1481, 0.9665], ["O", 0.7123, 0.6044, 0.7562], ["O", 0.8849, 0.4107, 0.7915], ["O", 0.9607, 0.2829, 0.829], ["Hf", 0.9633, 0.6401, 0.94], ["O", 0.6159, 0.9792, 0.7313], ["O", 0.5031, 0.2801, 0.8692], ["O", 0.6886, 0.8564, 0.9644], ["O", 0.9003, 0.189, 0.7821], ["O", 0.161, 0.8062, 0.9621], ["P", 0.0581, 0.9605, 0.8987], ["O", 0.0721, 0.6844, 0.86], ["P", 0.6597, 0.4956, 0.7299], ["P", 0.3111, 0.5281, 0.8948], ["O", 0.1761, 0.5295, 0.8765], ["O", 0.9875, 0.8155, 0.914], ["O", 0.6352, 0.3272, 0.9648], ["O", 0.3956, 0.9399, 0.901], ["O", 0.1106, 0.693, 0.7016], ["P", 0.0022, 0.8319, 0.6368], ["O", 0.992, 0.9253, 0.8683], ["O", 0.0003, 0.0264, 0.965], ["O", 0.8551, 0.1968, 0.6259], ["O", 0.8714, 0.1931, 0.9064], ["O", 0.6305, 0.346, 0.7967], ["P", 0.7767, 0.4362, 0.8099], ["O", 0.1506, 0.6903, 0.9124], ["O", 0.8263, 0.9319, 0.7744], ["O", 0.3863, 0.7785, 0.7919], ["O", 0.6689, 0.9504, 0.9071], ["O", 0.8805, 0.0018, 0.7065], ["Hf", 0.928, 0.7488, 0.8449], ["P", 0.7917, 0.3316, 0.7104], ["Hf", 0.8427, 0.0367, 0.8187], ["O", 0.8453, 0.6041, 0.8075], ["Hf", 0.2978, 0.5978, 0.7667], ["O", 0.161, 0.3464, 0.6244], ["P", 0.0408, 0.1329, 0.7045], ["Hf", 0.4477, 0.3525, 0.782], ["O", 0.1235, 0.4459, 0.7875], ["P", 0.5038, 0.6671, 0.6381], ["Hf", 0.1146, 0.8812, 0.7102]]}, "definitions": "The barrier for holes is the channel's valence edge less the insulator's, and that for electrons is the insulator's conduction edge less the channel's. By our own rule, the glass's valence edge passes over one filled level for every 20 anions, which in oxides usually puts it 0.2 to 0.7 eV under the highest, and with nitrogen can put it further. Its conduction edge passes over up to as many empty levels that are spread over fewer than ten atoms.", "run_times": ["r²SCAN and HSE06 on the channel's crystal (8 atoms): 8 s on 16 vCPUs (Intel Xeon).", "melt, quench and vibrations of the glass with PET-MAD, 6 runs (104 atoms): 1,494 to 1,848 s each on 4 vCPUs (AMD EPYC).", "r²SCAN relaxation of the glass in the DFT code, 6 runs (104 atoms): 165 to 645 s each on 16 vCPUs (AMD EPYC, Intel Xeon).", "levels of the glass in the DFT code, once with HSE06 and twice with dielectric-dependent PBE0, 6 runs (104 atoms): 415 to 674 s each on 16 vCPUs (AMD EPYC, Intel Xeon).", "melt and quench of the insulator on the channel with PET-MAD, 10 runs (284 atoms): 858 to 2,863 s each on 16 vCPUs (AMD EPYC, Intel Xeon).", "r²SCAN relaxation of the stack in the DFT code, 10 runs (380 atoms): 265 to 734 s each on 16 vCPUs (AMD EPYC, Intel Xeon)."]}